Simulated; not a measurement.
{"formula": "ZrVP", "space_group": "Pnma", "property": "Raman spectrum", "method": {"name": "harmonic modes at Γ, from force constants by perturbation theory in r²SCAN", "program": "The DFT code, with our own scripts for the modes and their symmetries", "known_error": "In our tests on 8 metals, half of 23 measured Raman lines were met within 2.1%, but three were 13 to 15% off."}, "notes": ["Only a few kinds of bond are examined in naming a mode's motion, so it may also stretch others.", "The lines' areas aren't calculated.", "The k-points can move a metal's low modes far: in our tests a denser mesh raised one by half in one metal, and made a large imaginary one real in another."], "caution": "Some of these results are doubtful; see the notes after them.", "structure": {"cell": {"a": 6.612, "b": 3.51, "c": 7.9}, "sites": [["Zr", "4c", 0.0407, 0.25, 0.1691], ["V", "4c", 0.1283, 0.25, 0.5571], ["P", "4c", 0.2612, 0.25, 0.8634]], "relaxed_in": "r²SCAN", "starting_structure": "a calculated one from the Materials Project"}, "values": {"lines_allowed_by_symmetry": 18, "strongest_line_cm-1": null, "strongest_line_percent_of_area": null, "strongest_line_efficiency_1e-9_per_cm_per_sr": null, "total_efficiency_1e-9_per_cm_per_sr": null, "lines": [{"frequency_cm-1": 132, "symmetry": "Ag", "kinetic_energy_and_motion": "Zr 83%"}, {"frequency_cm-1": 156, "symmetry": "B1g", "kinetic_energy_and_motion": "Zr 85%"}, {"frequency_cm-1": 172, "symmetry": "Ag", "kinetic_energy_and_motion": "Zr 64%, P 20%, V 16%"}, {"frequency_cm-1": 183, "symmetry": "B2g", "kinetic_energy_and_motion": "Zr 88%"}, {"frequency_cm-1": 203, "symmetry": "B3g", "kinetic_energy_and_motion": "Zr 99%"}, {"frequency_cm-1": 210, "symmetry": "B2g", "kinetic_energy_and_motion": "Zr 96%"}, {"frequency_cm-1": 234, "symmetry": "B3g", "kinetic_energy_and_motion": "V 75%, P 24%"}, {"frequency_cm-1": 239, "symmetry": "B1g", "kinetic_energy_and_motion": "V 90%"}, {"frequency_cm-1": 246, "symmetry": "Ag", "kinetic_energy_and_motion": "V 51%, Zr 30%, P 20%"}, {"frequency_cm-1": 256, "symmetry": "B2g", "kinetic_energy_and_motion": "V 80%, P 15%"}, {"frequency_cm-1": 274, "symmetry": "Ag", "kinetic_energy_and_motion": "V 67%, P 21%"}, {"frequency_cm-1": 289, "symmetry": "B2g", "kinetic_energy_and_motion": "V 52%, P 41%"}, {"frequency_cm-1": 334, "symmetry": "B2g", "kinetic_energy_and_motion": "P 52%, V 46%; stretches V–P"}, {"frequency_cm-1": 362, "symmetry": "Ag", "kinetic_energy_and_motion": "P 66%, V 24%; stretches V–P"}, {"frequency_cm-1": 367, "symmetry": "B2g", "kinetic_energy_and_motion": "P 79%, V 19%; stretches V–P"}, {"frequency_cm-1": 374, "symmetry": "B1g", "kinetic_energy_and_motion": "P 80%; stretches V–P"}, {"frequency_cm-1": 374, "symmetry": "B3g", "kinetic_energy_and_motion": "P 76%, V 24%; stretches V–P"}, {"frequency_cm-1": 388, "symmetry": "Ag", "kinetic_energy_and_motion": "P 60%, V 38%; stretches V–P"}], "optical_modes_by_where_symmetry_allows_them": {"Raman": "6Ag + 3B1g + 6B2g + 3B3g", "infrared": "5B1u + 2B2u + 5B3u", "neither Raman nor infrared": "3Au"}}, "ground_state": {"method": "r²SCAN", "program": "dft", "energy_above_hull_meV_per_atom": 0, "magnetic_order": "none"}, "notes_on_the_results": {"notes": ["In r²SCAN the crystal has no gap, so any laser would be in resonance.", "A separate calculation of its harmonic spectrum, by frozen waves, found no imaginary mode at its own wavevectors."]}, "run_times": {"this_property": ["r²SCAN DFPT Γ-point phonons with their ground state (12 atoms, 480 k-points): 17 min on 16 vCPUs (AMD EPYC)."]}}